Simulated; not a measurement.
{"formula": "NaVTeO5", "space_group": "P2_1/c", "property": "band gap", "method": {"name": "HSE06, without phonons or spin–orbit coupling, but for the values that name the coupling", "program": "dft"}, "notes": ["HSE06's band edges were sought on its k-mesh, at points where the ground state's bands lie at or near their edges, and where its own levels pointed to a narrower gap. So a place that symmetry doesn't fix is usually taken from those bands, and is only rough.", "The change that spin–orbit coupling makes to the gap is from HSE06 made self-consistent with it.", "Coordinates of k are in the reciprocal axes of the conventional cell."], "structure": {"cell": {"a": 5.823, "b": 11.458, "c": 6.817, "beta": 103.19}, "sites": [["Na", "4e", 0.1758, 0.2143, 0.1804], ["V", "4e", 0.3289, 0.6228, 0.5878], ["Te", "4e", 0.2409, 0.5617, 0.0956], ["O", "4e", 0.124, 0.0913, 0.5198], ["O", "4e", 0.1405, 0.71, 0.6661], ["O", "4e", 0.1653, 0.5561, 0.3561], ["O", "4e", 0.4362, 0.5154, 0.7735], ["O", "4e", 0.4527, 0.2004, 0.9579]], "relaxed_in": "r²SCAN", "starting_structure": "a measured one from the Crystallography Open Database"}, "values": {"band_gap_eV": 4.31, "gap_type": "direct", "valence_top_at": "near k = (0.02, 0.06, 0.43)", "conduction_bottom_at": "near k = (0.02, 0.06, 0.43)", "least_direct_gap_eV": 4.31, "band_gap_with_spin_orbit_eV": 4.3, "least_direct_gap_with_spin_orbit_eV": 4.3}, "ground_state": {"method": "r²SCAN", "program": "dft", "energy_above_hull_meV_per_atom": 0, "band_gap_eV": 3.31, "band_gap_with_spin_orbit_eV": 3.31, "magnetic_order": "none"}, "notes_on_the_results": {"on_the_method": {"known_error": "In our tests on 35 oxides of early transition metals to which it gave over 4 eV, HSE06's gap was always wider than the measured one, mostly an edge of absorption, by 1.0 eV on average."}}, "run_times": {"this_property": ["HSE06 single point with band energies, 2 runs (32 atoms, 12 k-points): 27 s (bands at 3 k-points) and 36 s (bands at 8 k-points) on 16 vCPUs (AMD EPYC).", "HSE06+SOC single point with band energies (32 atoms, 12 k-points, bands at 3 k-points): 2.0 min on 32 vCPUs (AMD EPYC).", "Together these used 82 vCPU-minutes."]}}